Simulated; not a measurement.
{"formula": "CsK2CdI5", "space_group": "I4/mcm", "property": "band gap", "method": {"name": "HSE06, without phonons or spin–orbit coupling, but for the values that name the coupling", "program": "dft", "known_error": "In our tests on 31 oxides and halides of Zn, Cd, Ga, In, Ge, Sn or Sb, HSE06's gap was nearly always narrower than the measured one, by 0.55 eV on average."}, "notes": ["The change that spin–orbit coupling makes to the gap is from HSE06 made self-consistent with it.", "HSE06's band edges weren't searched for again with the coupling, so its gap with that may really be narrower.", "Coordinates of k are in the reciprocal axes of the conventional cell."], "caution": "The crystal's structure or ground state is in some doubt; see the notes after the results.", "structure": {"cell": {"a": 9.556, "c": 16.478}, "sites": [["Cs", "4a", 0, 0, 0.25], ["K", "8h", 0.1512, 0.6512, 0], ["Cd", "4b", 0, 0.5, 0.25], ["I", "4c", 0, 0, 0], ["I", "16l", 0.1571, 0.6571, 0.3588]], "relaxed_in": "r²SCAN+rVV10", "starting_structure": "a calculated one from the Alexandria database"}, "values": {"band_gap_eV": 3.5, "gap_type": "indirect", "valence_top_at": "zone-boundary point k = (0, 0, 1)", "conduction_bottom_at": "Γ", "least_direct_gap_eV": 3.68, "least_direct_gap_at": "Γ", "band_gap_with_spin_orbit_eV": 3.36, "least_direct_gap_with_spin_orbit_eV": 3.44}, "ground_state": {"method": "r²SCAN+rVV10", "program": "dft", "energy_above_hull_meV_per_atom": 6, "band_gap_eV": 2.96, "band_gap_with_spin_orbit_eV": 2.84, "magnetic_order": "none"}, "notes_on_the_results": {"notes": ["The remaining notes are on the crystal's structure and ground state.", "The ground state's band edges weren't searched for again with spin–orbit coupling, so its gap with that may be too wide."]}, "run_times": {"this_property": ["HSE06 single point with band energies (18 atoms, 16 k-points, bands at 3 k-points): 29 s on 32 vCPUs (AMD EPYC).", "HSE06 single point with band energies (18 atoms, 9 k-points, bands at 1 k-point): 25 s on 16 vCPUs (AMD EPYC).", "HSE06+SOC single point with band energies (18 atoms, 9 k-points, bands at 1 k-point): 79 s on 32 vCPUs (AMD EPYC).", "Together these used 64 vCPU-minutes."]}}